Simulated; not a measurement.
{"what": "the O 1s XPS line at a defect", "defect": "interstitial H", "place": "0.6 Å into the amorphous InGa₃Zn₂O₈ from interface 1, amorphous InGa₃Zn₂O₈ under amorphous Al₂O₃", "stack": "amorphous Al₂O₃ on amorphous InGa₃Zn₂O₈", "series": ["XPS lines: interstitial H in a stack of amorphous Al₂O₃ on amorphous InGa₃Zn₂O₈, by its depth at interface 1, amorphous InGa₃Zn₂O₈ under amorphous Al₂O₃"], "model": "The clean cell has 270 atoms and is 11.0 × 11.0 Å in the plane. It repeats 14 Å of amorphous InGa₃Zn₂O₈ and 11 Å of amorphous Al₂O₃, with no vacuum. The periodic stack has 14 Å of amorphous InGa₃Zn₂O₈ and 11 Å of amorphous Al₂O₃, with two abrupt interfaces and no hydrogen. Both glasses were melted and quenched together, with walls to keep their cations from mixing, on the learned potential NEP89, and then annealed on the learned potential PET-MAD, while a restraint kept the layers from polarising along the normal. This one was chosen from 8 that r²SCAN relaxed, by their energies, gaps, built-in fields and odd coordinations. It was quenched as InGaZnO₄, and Ga then replaced half of the In, evenly in depth and on the sites with fewer neighbours. r²SCAN aged it by keeping whichever of 1022 local disturbances lowered it, and relaxed its atoms and its period at a fixed area. The glass rearranged on that replacement, with atoms moving by up to 2.2 Å, so a site may have other neighbours than in the InGaZnO₄ stack. It is one model of many possible local structures.", "method": "XPS binding energies by ΔSCF in VASP 6.6.1, with plane waves to 420 eV and PAW potentials, in the screened hybrid HSE06, the meta-GGA r²SCAN and the GGA PBEsol, each self-consistent. A binding energy is the total energy with one core electron taken from one atom, less the ground state's, with the atoms held. The valence electrons relax about the hole. The hole is spherical and has no spin, and the other core electrons are frozen, so there are no multiplets, spin–orbit splittings, satellites or widths. The structures were relaxed beforehand in our DFT code's HSE06. The runs have the one k-point (¼, ¼, ¼). The electron leaves the cell, and the hole's periodic images are removed by this study's own solution of Komsa and Pasquarello's model, with the layers' calculated optical permittivities. That leaves a lone hole at its nearest interface, with the thick layer on each side going on for ever, and with any layer of under 8.5 Å between them as it is. No layer has free carriers. The defect has the lowest form that a search found near its site, from starts that were built by rule or proposed by learned potentials. It's named as it was built, and its bonds show what it became. Only a few of the added and near atoms have a hole. Most near ones were picked for a bond to an added atom or for the largest change of their potential in our DFT code, so they aren't typical. Each charge has the spin that a search for lower electronic states found in our DFT code, and keeps it with the hole. Of the charges that stayed at the defect, those given are up to three that HSE06 has lowest as the Fermi level crosses the upper half of the gap of amorphous InGa₃Zn₂O₈, with the one at its top, and the neutral one of a bare O vacancy. None under −4 was tried, and those over +4 only for some impurities and added protons. The defect's own images are removed by that model too, with static permittivities, and its cell is lined up with the clean stack at the far atoms. The PAW files are Al_GW, Ga_d, H, In_d, O and Zn. VASP's warning from BRMIX comes once, as a charged cell's run starts from neutral atoms' densities, and is harmless there. Where mixing didn't settle, a run went on by direct minimisation, and any error from FEXCP is that first try's.", "known_errors": "Against measurements, this study's HSE06 values (r²SCAN's at metals) were off on average by 0.32 eV (28.4%) in 55 shifts of atoms at interfaces or defects (with the right sign in 50 of the 51 of 0.3 eV or more), 0.33 eV (12.1%) in 16 shifts between layers (with the right sign in 16 of the 16 of 0.3 eV or more) and 0.42 eV (42% of a typical shift of 1 eV) in 38 lines counted from another element's or from a metal's Fermi level. Our marks are 25% with nine right signs in ten for each of the first two groups, and 0.5 eV for the third. By those, the first misses. Without GeO₂'s values, whose miss led us to change Ge's PAW file, the first group was 0.29 eV (26.6%) off, and the first misses. 49 more measured values have no calculated one. A measured peak's assignment to a bonding is itself often inferred, and some were measured on another shell, as Ga's and Ge's 3d. Of the shifts in the first two groups, O's 12 were 0.50 eV (32.1%) off. As a test of the frozen core, HSE06's shifts between gas molecules were set against all-electron ΔSCF in PySCF: O 1s was, on average over 15 shifts, 0.02 eV (1%) off. In r²SCAN, a cell of twice the area moved six shifts in three clean stacks by up to 0.04 eV (4% of a shift of 1 eV), and a 4 × 4 mesh of k-points by up to 0.01. A shift between two layers includes this model's interface dipole. Its error can only be judged from the band offsets, which have the functional's own error too. Over this study's defects the size checks average 0.02, 0.03 and 0.07 eV at charges 0, ±1 and ±2 (about 9, 3 and 6% of the initial-state changes), though far-reaching forms have none. At ±3 and ±4, where few have one, the correction for the defect's images averages 0.4 eV (25%). No higher charge has one, so those are the least sure. ", "notes": ["With the defect in charge +1, 9 bonds beyond the defect's own atoms have formed or broken, so the changes include a rearrangement of the stack."], "conventions": "A shift is positive where the binding energy is higher, and counts from a layer's mean line in the clean stack: O 1s from that of the amorphous InGa₃Zn₂O₈ and O 1s from that of the amorphous Al₂O₃. A mean line is that of the layer's regular inner atoms, with their mean initial state and the mean screening of up to three of them. A shift's initial-state part is that of the core's Kohn–Sham level in the ground state, and its final-state part is the rest, which comes from how the hole is screened. Where both layers have an element, each atom's shift counts from the layer in which it lies. No shift between the two layers is given, since this model's interface dipole is probably far from a real stack's. Each binding energy is calculated as a difference from the same line in a gas, and put on an absolute scale by the measured O 1s at 539.9 eV in H₂O (as given in Huang, J. Chem. Theory Comput., 20, 7990, 2024). A shift uses no measured value. The valence edge of amorphous InGa₃Zn₂O₈ is its bulk's, at the layer's middle in the clean stack, in each functional's own bands, and a crystal's includes spin–orbit coupling. Its distance from this cell's last filled level is our DFT code's, with r²SCAN's for PBEsol. A measurement from the Fermi level is higher by that level's height over the edge. An IAO charge is an atom's charge in our DFT code's intrinsic atomic orbitals, in HSE06, without the hole. Atoms keep their numbers in the clean stack. A depth counts from the plane that divides two layers, which an interface's own atoms can lie on either side of. Interface 1 is amorphous InGa₃Zn₂O₈ under amorphous Al₂O₃. Interface 2 is amorphous InGa₃Zn₂O₈ over amorphous Al₂O₃. Added atoms follow the last. A change is an atom's binding energy with the defect, less its own in the clean stack. Places in Å count from the defect's centre, with z across the layers.", "mean_lines_of_the_clean_stack": [{"line": "O 1s", "layer": "amorphous InGa₃Zn₂O₈", "inner_atoms": 45, "of_which_a_hole_counts_in_the_mean": 3, "shift_eV": "the zero", "O 1s binding energy from the valence edge of amorphous InGa₃Zn₂O₈, eV": {"HSE06": 528.02, "r²SCAN": 528.86, "PBEsol": 529.22}, "standard_deviation_of_their_initial_state_shifts_in_PBEsol_eV": 0.39, "slope_of_the_layer's_initial_state_shifts_along_z_in_PBEsol_eV_per_nm": 0.11, "part of the line that is screening by the other layers, in the continuum model, eV": 0.03}, {"line": "O 1s", "layer": "amorphous Al₂O₃", "inner_atoms": 39, "of_which_a_hole_counts_in_the_mean": 3, "shift_eV": "the zero", "standard_deviation_of_their_initial_state_shifts_in_PBEsol_eV": 0.45, "slope_of_the_layer's_initial_state_shifts_along_z_in_PBEsol_eV_per_nm": -0.11, "part of the line that is screening by the other layers, in the continuum model, eV": -0.04}], "the_same_atoms_in_the_clean_stack": [{"atom": "O84", "place": "1.0 Å into the amorphous InGa₃Zn₂O₈ from interface 1", "bonds_angstrom": {"Ga7": 1.853, "Ga14": 1.892, "Zn59": 2.068}, "bond_angles_degrees": [92, 124, 134], "iao_charge": -0.92, "O 1s shift, eV": {"HSE06": -0.22, "r²SCAN": -0.18, "PBEsol": -0.17}, "parts_of_PBEsol's_shift_eV": {"initial_state": -0.29, "final_state": 0.12}}, {"atom": "O264", "place": "0.1 Å into the amorphous InGa₃Zn₂O₈ from interface 1", "bonds_angstrom": {"Al178": 1.735, "Ga14": 1.817}, "bond_angles_degrees": [126], "iao_charge": -0.89, "O 1s shift, eV": {"HSE06": -0.56, "r²SCAN": -0.52, "PBEsol": -0.57}, "parts_of_PBEsol's_shift_eV": {"initial_state": -1.07, "final_state": 0.5}}], "with_the_defect": [{"charge": "+1", "net_spin_moment_mu_B": 0, "Fermi levels at which our DFT code's HSE06 has it lowest of the charges that stayed at the defect, in eV over the valence edge of amorphous InGa₃Zn₂O₈ where that layer comes nearest, in a gap of 2.86 eV": [0.0, 2.86], "place": "0.7 Å into the amorphous InGa₃Zn₂O₈ from interface 1", "new_bonds_angstrom": {"Ga3–O103": 2.12, "Ga7–O83": 1.91, "Ga7–O117": 2.02, "Ga39–O72": 2.2, "Zn44–O264": 1.95, "O84–H271": 0.96}, "broken_bonds_angstrom": {"Ga7–O84": 3.44, "Zn44–O83": 3.48, "Zn44–O253": 3.4, "Al146–O213": 2.56}, "atoms_with_a_hole": [{"atom": "O84", "which": "bonded to the added H", "place": "0.8 Å into the amorphous InGa₃Zn₂O₈ from interface 1", "bonds_angstrom": {"H271": 0.962, "Ga14": 1.847, "Zn59": 2.157}, "bond_angles_degrees": [92, 110, 141], "iao_charge": -0.84, "O 1s shift, eV": {"HSE06": 1.35, "r²SCAN": 1.36, "PBEsol": 1.2}, "parts_of_PBEsol's_shift_eV": {"initial_state": 0.33, "final_state": 0.87}, "change_eV": {"HSE06": 1.57, "r²SCAN": 1.54, "PBEsol": 1.37}, "parts_of_PBEsol's_change_eV": {"initial_state": 0.62, "final_state": 0.75}}, {"atom": "O264", "which": "3.0 Å from the defect's centre", "place": "0.2 Å into the amorphous InGa₃Zn₂O₈ from interface 1", "bonds_angstrom": {"Al178": 1.808, "Ga14": 1.887, "Zn44": 1.954}, "bond_angles_degrees": [108, 117, 125], "iao_charge": -0.95, "O 1s shift, eV": {"HSE06": 1.01, "r²SCAN": 1.0, "PBEsol": 0.91}, "parts_of_PBEsol's_shift_eV": {"initial_state": 0.48, "final_state": 0.43}, "change_eV": {"HSE06": 1.57, "r²SCAN": 1.52, "PBEsol": 1.48}, "parts_of_PBEsol's_change_eV": {"initial_state": 1.56, "final_state": -0.08}}], "near_atoms_angstrom": {"H271": [0.0, 0.0, 0.0], "O84": [-0.51, -0.81, -0.11], "O225": [0.85, 1.48, 1.06], "Ga14": [-2.28, -0.5, 0.32], "Ga7": [2.01, 1.51, -0.41], "O102": [1.31, 1.07, -2.12], "Al146": [1.13, 0.42, 2.5], "O113": [1.5, -1.28, 1.98], "O115": [-0.51, -0.33, 2.84], "O264": [-2.59, 1.35, 0.51], "Zn59": [-1.04, -2.28, -1.6], "O119": [3.0, -0.2, -0.23], "Al182": [-0.03, -2.08, 2.47], "Ga2": [0.91, -0.53, -3.09], "O138": [-2.79, -1.76, -0.91], "Al169": [2.92, -1.49, 1.0], "O241": [-0.83, -1.1, -3.17]}, "PBEsol's initial-state changes of the near atoms' lines, with no hole, eV": {"O84 1s": 0.62, "O225 1s": 0.56, "Ga14 2p": 0.46, "Ga7 2p": 0.02, "O102 1s": 0.06, "Al146 2p": 0.26, "O113 1s": 0.29, "O115 1s": 0.46, "O264 1s": 1.56, "Zn59 2p": 0.49, "O119 1s": 0.15, "Al182 2p": 0.3, "Ga2 2p": 0.4, "O138 1s": 0.26, "Al169 2p": 0.22, "O241 1s": 0.4}}], "agreement_of_the_functionals_on_the_changes": {"margin": 0.1, "all methods": {"on_each_atom's_sign": {"agree": 2, "disagree": 0}, "on_each_pair's_order": {"agree": 0, "disagree": 0, "too_close_to_tell": 1}}, "r²SCAN against HSE06": {"on_each_atom's_sign": {"agree": 2, "disagree": 0}, "on_each_pair's_order": {"agree": 0, "disagree": 0, "too_close_to_tell": 1}, "mean_difference": -0.04, "mean_absolute_difference_as_percent_of_the_mean_size": 2.5, "mean_absolute_difference_in_changes_between_atoms_as_percent_of_their_mean_size": null}, "PBEsol against HSE06": {"on_each_atom's_sign": {"agree": 2, "disagree": 0}, "on_each_pair's_order": {"agree": 0, "disagree": 0, "too_close_to_tell": 1}, "mean_difference": -0.145, "mean_absolute_difference_as_percent_of_the_mean_size": 9.2, "mean_absolute_difference_in_changes_between_atoms_as_percent_of_their_mean_size": null}}, "median minutes for one hole on 32 CPUs, with each functional starting from the last one's orbitals": {"PBEsol": 9.1, "r²SCAN": 5.9, "HSE06": 67.9}, "run_times": ["single points of the ground state in VASP, in PBEsol, then r²SCAN, then HSE06, 2 runs (270 to 271 atoms): 6,181 to 6,343 s each on 32 vCPUs (AMD EPYC).", "single points with a core hole in VASP, in PBEsol, then r²SCAN, then HSE06, 10 runs (270 to 271 atoms): 4,100 to 6,974 s each on 32 vCPUs (AMD EPYC)."]}